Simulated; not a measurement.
{"material": "Au₃In₂ with Ag on 5 of 12 Au sites", "family": "alloyed compounds of solder joints and wire bonds", "design": {"compound": "Au3In2", "pad_additive": "Ag", "pad_percent": 40, "solder_additive": "none", "solder_percent": 20}, "formula": "Au7Ag5In8", "started_from": "a structure of the plain compound from a list of calculated crystals, which a learned potential may have relaxed", "space_group_of_that_start": "P-3m1", "method": "r²SCAN, at 0 K, with the cell and atoms relaxed and without spin–orbit coupling", "check_against_measurements": {"summary": "For plain compounds the change of volume passed its check against diffraction, where differences between two missed by 1.6 percentage points (root mean square, 106 crystals), or 2.1 for those of Fe and Co (19). So did an additive's effect on it in alloys without Fe or Co, missing by 0.8 in 10 series. The heat was compared with calorimetry on 52 crystals, and on 11 additions, whose effects it missed by 3.7 kJ for each mole of atoms, against a bar of 2.5, and the energy above rivals is unchecked.", "properties": {"change of volume": {"bar": "missed, with an error in an additive's effect of 1.01 percentage points in alloys with Fe or Co, the only ones that missed, against a bar of 1 and 1.7 for predicting no change", "least_change_taken_as_resolved": "2.2 percentage points"}, "heat of reaction": {"bar": "missed, with an error in a change of 11 kJ for each mole of atoms, against a bar of 8 and 27 for predicting no change", "least_change_taken_as_resolved": "11.1 kJ/mol of atoms"}}}, "warnings": "The compound is in the lowest of the ordered structures that were tried, which isn't always the one that is known, and it may form only when hot or under pressure. Most measured compounds of Cu, Ni, Fe and Co give out more heat than is calculated, so a positive heat needn't mean that one doesn't form. The rivals are the elements and a list of binary compounds, calculated in the same way, with no solid solutions or ternary compounds. Phonons aren't tested.", "volume_change_on_forming_from_the_solid_elements_percent": 1.02, "heat_of_formation_kJ_per_mole_of_atoms": -18.78, "energy_above_its_rivals_kJ_per_mole_of_atoms": 0.33, "rivals_lowest_mixture_by_shares_of_the_atoms": {"Ag": 0.25, "Au3In2": 0.375, "AuIn2": 0.375}, "largest_move_of_an_atom_on_relaxing_angstrom": 0.17, "largest_strain_of_the_cells_shape_percent": 2.2, "passes_the_test_of_stability": true, "test_of_stability": "On relaxing, no atom moves by over 0.6 Å and the cell's shape strains by at most 12%. The crystal also lies at most 5 kJ for each mole of atoms above its rivals, or, if the compound without additives already lies above its own rivals, at most 5 kJ more than that.", "volume_cubic_angstrom_per_atom": 21.183, "density_g_per_cm3": 11.118, "structure_before_relaxing": {"cell_angstrom": [[5.7462, -4.6339, 0.0], [5.7462, 4.6339, 0.0], [-5.7462, 0.0, 8.0261]], "symbols": ["In", "In", "Ag", "Au", "Ag", "In", "In", "Au", "Au", "Ag", "In", "In", "Au", "Au", "Ag", "In", "In", "Au", "Au", "Ag"], "fractional_positions": [[0.32812, 0.32812, 0.83333], [0.67188, 0.67188, 0.16667], [0.57113, 0.57113, 0.83333], [0.42887, 0.42887, 0.16667], [0.5, 0.0, 0.0], [0.32812, 0.82812, 0.33333], [0.67188, 0.17188, 0.66667], [0.57113, 0.07113, 0.33333], [0.42887, 0.92887, 0.66667], [0.5, 0.5, 0.5], [0.82812, 0.82812, 0.83333], [0.17188, 0.17188, 0.16667], [0.07113, 0.07113, 0.83333], [0.92887, 0.92887, 0.16667], [-0.0, 0.5, 0.0], [0.82812, 0.32812, 0.33333], [0.17188, 0.67188, 0.66667], [0.07113, 0.57113, 0.33333], [0.92887, 0.42887, 0.66667], [0.0, 0.0, 0.5]]}, "structure_after_relaxing": {"cell_angstrom": [[5.6045, -4.6726, -0.0036], [5.6045, 4.6726, -0.0036], [-5.6099, 0.0, 8.0928]], "symbols": ["In", "In", "Ag", "Au", "Ag", "In", "In", "Au", "Au", "Ag", "In", "In", "Au", "Au", "Ag", "In", "In", "Au", "Au", "Ag"], "fractional_positions": [[0.33503, 0.33503, 0.82992], [0.66941, 0.66941, 0.16677], [0.58593, 0.58593, 0.83186], [0.42353, 0.42353, 0.16325], [0.49769, -0.00045, 0.00363], [0.32645, 0.82827, 0.33518], [0.66781, 0.16694, 0.66767], [0.57347, 0.07226, 0.33561], [0.42591, 0.91901, 0.67155], [0.49733, 0.49733, 0.49552], [0.83717, 0.83717, 0.83177], [0.16948, 0.16948, 0.16584], [0.08102, 0.08102, 0.83084], [0.92014, 0.92014, 0.15965], [-0.00045, 0.49769, 0.00363], [0.82827, 0.32645, 0.33518], [0.16694, 0.66781, 0.66767], [0.07226, 0.57347, 0.33561], [0.91901, 0.42591, 0.67155], [0.00366, 0.00366, 0.49727]]}, "additives_sites": "One ordered arrangement, the lowest that the learned potential PET-MAD found on relaxing candidates. It also gave the starting volume.", "unused_percentage": "Where the design's additive is \"none\", nothing is added, and the percentage beside it has no effect.", "run_times": ["search of arrangements with the learned potential PET-MAD (20 atoms): 66 s on 16 vCPUs (AMD EPYC).", "r²SCAN relaxation of the cell, 2 runs (20 atoms): 268 to 574 s each on 16 vCPUs (AMD EPYC, Intel Xeon).", "r²SCAN bands in the DFT code (20 atoms): 140 s on 16 vCPUs (Intel Xeon)."]}